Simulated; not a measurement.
{"material": "amorphous Hf₆₈Al₂₀Zr₁₂ oxynitride with 28% N", "family": "amorphous high-κ oxides", "design": {"base": "Hf", "second": "Zr", "second_percent": 12, "third": "Al", "third_percent": 20, "fourth": null, "fourth_percent": 0, "nitrogen": 28}, "nominal_atomic_percent": {"Al": 7.5, "Hf": 25.5, "N": 17.5, "O": 45.0, "Zr": 4.5}, "method": "One cell of this glass, which learned potentials quenched from the melt and DFT then relaxed. One cell's values scatter about the glass's. Springs kept the hot anions from pairing. So fast a quench leaves more disorder than a real glass has, and the composition may really crystallise or unmix. VASP then calculated the cells in r²SCAN+rVV10 at one k-point, without spin. A cell counts as relaxed if no force is over 0.15 eV/Å. A learned potential proposes how the ions follow a strain or a field, and directions in which it slides are pinned. That can leave one cell's modulus a fifth too high. The moduli are Voigt's averages, an upper bound. Neighbours are counted within 1.32 times the cation's usual distance to its three nearest anions, and their means are over the cations. The mean bond length averages each kind of bond's median. The formation energy is from the elements' crystals and molecules, whose runs had their own cutoff and k-meshes, with no correction. The electrons' responses are plain r²SCAN's. The spectrum is of independent electrons on a finer mesh, with the empty bands raised by HSE06's shift. Tauc's line is fitted where α is 30,000 to 200,000 per cm, and no gap is given where it ends well below the cells' lowest transitions. The index is at 633 nm, from ε∞ in a finite field, with that spectrum's dispersion.", "check_against_measurements": {"summary": "Against measurements on dense films and bulk glasses of oxides and oxynitrides, this method's mean error, and its root-mean-square error in a change, were: density 1% low and 5% (45 cases); Young's modulus 18% low and 21% (29 cases); index 1% high and 3% (34 cases); dielectric constant κ 3% low and 37% (76 cases); Tauc gap 13% low and 23% (31 cases, and 1 with no value). Over amorphous materials of all sorts, they were 1% high and 2% for 50 bond lengths, and 1% high and 13% for 53 coordination numbers. No formation energy or thermal conductivity was compared.", "properties": {"density": {"bar": "met", "least_change_taken_as_resolved": "12%"}, "Young's modulus": {"bar": "missed, with an error in a change of 21% (23% among films), against a bar of 11% and 64% for predicting no change", "least_change_taken_as_resolved": "26%"}, "refractive index": {"bar": "missed, with an error in a change of 4.1% among films, against a bar of 3.5% and 19% for predicting no change", "least_change_taken_as_resolved": "7%"}, "dielectric constant κ": {"bar": "missed, with an error in a change of 37% (45% among films), against a bar of 15% and 90% for predicting no change", "least_change_taken_as_resolved": "57%"}, "Tauc gap": {"bar": "missed, with an error in a change of 23%, against a bar of 9% and 39% for predicting no change", "least_change_taken_as_resolved": "26%"}, "mean bond length": {"bar": "missed, with an error in a change of 2.7% among films, against a bar of 2% and 22% for predicting no change", "least_change_taken_as_resolved": "4%"}, "mean coordination number": {"bar": "missed, with an error in a change of 13% (15% among films), against a bar of 10% and 69% for predicting no change", "least_change_taken_as_resolved": "17%"}}}, "atoms_in_the_cell": {"Al": 8, "Hf": 26, "N": 18, "O": 45, "Zr": 4}, "density_g_per_cm3": 8.307, "youngs_modulus_gpa": 152.246, "mean_coordination": 5.632, "mean_bond_length_angstrom": 2.071, "formation_energy_ev_per_atom": -3.003, "bulk_modulus_gpa": 141.493, "shear_modulus_gpa": 57.64, "failures": [], "structure_from_the_learned_potential": {"cubic_cell_side_angstrom": 10.729, "positions_angstrom": {"Al": [[10.321, 7.893, 8.553], [6.358, 4.623, 8.617], [8.977, 3.068, 7.247], [9.945, 9.571, 0.614], [4.161, 9.616, 0.133], [5.527, 5.293, 3.538], [1.88, 5.633, 8.414], [8.176, 1.263, 4.689]], "Hf": [[5.641, 0.318, 3.436], [4.032, 5.128, 6.142], [7.323, 7.342, 10.087], [1.387, 1.749, 0.229], [5.229, 8.153, 2.158], [1.435, 7.402, 0.54], [2.096, 10.027, 2.198], [5.239, 8.093, 7.839], [2.925, 0.084, 5.427], [10.716, 0.179, 6.709], [10.245, 9.297, 3.846], [7.004, 0.113, 9.882], [4.134, 5.641, 0.367], [5.722, 1.848, 7.052], [1.227, 2.908, 7.483], [8.87, 6.582, 2.053], [0.579, 4.461, 1.993], [6.77, 4.012, 1.206], [8.721, 4.14, 4.365], [3.394, 0.211, 8.42], [8.919, 1.503, 1.625], [7.19, 7.368, 4.738], [0.753, 1.818, 3.919], [7.838, 9.903, 7.004], [2.378, 7.94, 6.462], [9.535, 4.871, 9.894]], "N": [[5.365, 4.177, 10.152], [10.128, 5.361, 3.341], [7.024, 9.066, 8.88], [5.251, 1.17, 9.038], [9.169, 10.556, 5.392], [1.2, 10.527, 4.071], [7.155, 4.216, 3.203], [9.553, 2.319, 3.63], [0.731, 8.285, 2.326], [3.759, 6.759, 7.384], [2.164, 6.007, 5.257], [7.983, 5.419, 0.459], [0.809, 6.908, 7.584], [3.143, 8.382, 1.061], [1.277, 1.649, 5.869], [10.453, 2.903, 0.791], [3.809, 1.371, 6.825], [5.522, 7.097, 0.352]], "O": [[7.32, 2.204, 0.47], [4.082, 9.136, 9.191], [3.967, 1.311, 4.164], [6.648, 8.458, 6.326], [2.907, 8.707, 4.605], [7.504, 0.906, 7.917], [2.892, 3.188, 0.605], [9.674, 9.332, 7.73], [5.715, 6.049, 5.208], [7.972, 2.731, 5.847], [0.785, 10.613, 0.633], [6.396, 6.378, 8.469], [0.356, 7.986, 5.192], [4.131, 10.018, 2.556], [8.673, 8.175, 0.753], [1.705, 3.573, 3.441], [2.657, 4.3, 7.47], [8.123, 3.952, 8.541], [6.474, 0.643, 5.432], [10.313, 4.052, 6.422], [4.071, 9.467, 6.732], [4.838, 4.545, 1.967], [2.528, 6.147, 9.94], [1.712, 9.915, 7.146], [5.853, 9.954, 0.625], [0.186, 8.507, 10.096], [5.081, 1.866, 1.872], [6.74, 6.7, 2.802], [1.827, 1.604, 8.925], [8.875, 0.155, 10.656], [3.293, 0.454, 10.676], [8.6, 6.0, 5.511], [10.096, 1.796, 7.78], [9.589, 10.401, 2.253], [4.246, 6.731, 3.143], [10.556, 5.922, 0.663], [2.054, 1.417, 2.224], [7.441, 1.05, 3.037], [6.256, 9.104, 3.685], [9.145, 6.645, 9.036], [2.188, 5.767, 1.792], [8.795, 7.912, 3.616], [4.354, 4.084, 4.381], [5.529, 3.881, 7.217], [0.568, 4.383, 8.949]], "Zr": [[2.276, 7.08, 3.526], [3.607, 2.937, 2.881], [0.024, 6.068, 5.746], [4.634, 2.245, 10.665]]}}, "structure_relaxed_by_dft": {"cubic_cell_side_angstrom": 10.738, "positions_angstrom": {"Al": [[10.321, 7.914, 8.553], [6.358, 4.628, 8.613], [8.971, 3.067, 7.254], [9.953, 9.578, 0.622], [4.162, 9.602, 0.095], [5.528, 5.314, 3.533], [1.913, 5.647, 8.403], [8.198, 1.272, 4.694]], "Hf": [[5.667, 0.317, 3.452], [4.041, 5.126, 6.142], [7.311, 7.354, 10.097], [1.398, 1.736, 0.236], [5.229, 8.174, 2.163], [1.435, 7.405, 0.525], [2.115, 10.027, 2.193], [5.235, 8.093, 7.816], [2.938, 0.08, 5.408], [10.716, 0.189, 6.759], [10.257, 9.304, 3.86], [7.014, 0.121, 9.887], [4.129, 5.628, 0.366], [5.719, 1.854, 7.068], [1.233, 2.917, 7.49], [8.902, 6.598, 2.046], [0.606, 4.468, 1.975], [6.77, 4.03, 1.185], [8.713, 4.145, 4.363], [3.372, 0.203, 8.416], [8.924, 1.494, 1.626], [7.19, 7.385, 4.726], [0.757, 1.821, 3.911], [7.823, 9.934, 6.995], [2.352, 7.962, 6.478], [9.539, 4.916, 9.855]], "N": [[5.374, 4.176, 10.156], [10.14, 5.355, 3.328], [7.01, 9.084, 8.881], [5.246, 1.162, 9.043], [9.192, 10.576, 5.413], [1.227, 10.531, 4.058], [7.155, 4.221, 3.193], [9.552, 2.304, 3.67], [0.711, 8.275, 2.315], [3.731, 6.758, 7.393], [2.14, 6.006, 5.259], [8.001, 5.436, 0.45], [0.799, 6.907, 7.6], [3.152, 8.407, 1.071], [1.275, 1.635, 5.873], [10.484, 2.869, 0.856], [3.801, 1.381, 6.837], [5.52, 7.091, 0.363]], "O": [[7.351, 2.221, 0.478], [4.076, 9.127, 9.172], [4.006, 1.34, 4.194], [6.666, 8.461, 6.328], [2.885, 8.687, 4.616], [7.517, 0.916, 7.95], [2.894, 3.193, 0.602], [9.665, 9.342, 7.729], [5.716, 6.065, 5.208], [7.955, 2.733, 5.858], [0.778, 10.618, 0.645], [6.388, 6.383, 8.488], [0.345, 8.008, 5.227], [4.133, 10.022, 2.645], [8.682, 8.19, 0.749], [1.721, 3.566, 3.426], [2.669, 4.295, 7.472], [8.12, 3.976, 8.54], [6.496, 0.618, 5.463], [10.316, 4.054, 6.441], [4.076, 9.478, 6.721], [4.844, 4.546, 1.972], [2.537, 6.166, 9.941], [1.723, 9.937, 7.158], [5.836, 9.957, 0.627], [0.185, 8.518, 10.099], [5.105, 1.861, 1.872], [6.742, 6.708, 2.798], [1.807, 1.585, 8.928], [8.876, 0.146, 10.677], [3.29, 0.433, 10.69], [8.599, 5.995, 5.488], [10.099, 1.811, 7.797], [9.599, 10.398, 2.266], [4.255, 6.732, 3.145], [10.57, 5.922, 0.651], [2.088, 1.408, 2.225], [7.457, 1.053, 3.046], [6.29, 9.114, 3.684], [9.133, 6.679, 9.025], [2.212, 5.781, 1.766], [8.819, 7.904, 3.624], [4.361, 4.098, 4.381], [5.512, 3.89, 7.225], [0.584, 4.387, 8.968]], "Zr": [[2.28, 7.065, 3.534], [3.631, 2.928, 2.889], [0.006, 6.077, 5.758], [4.635, 2.234, 10.673]]}}, "run_times": ["melt and quench on the learned potential PET-MAD-S 1.6 (with VASP's single points, to correct its pressure), 6 runs (99 to 101 atoms): 3,632 to 4,183 s each on 4 vCPUs (Intel Xeon).", "r²SCAN+rVV10 relaxation in VASP, 6 runs (99 to 101 atoms): 488 to 1,072 s each on 16 vCPUs (AMD EPYC).", "r²SCAN response to a field in VASP, 4 runs (99 to 101 atoms): 995 to 2,049 s each on 16 vCPUs (AMD EPYC, Intel Xeon).", "r²SCAN+rVV10 force constants in VASP, 4 runs (99 to 101 atoms): 486 to 702 s each on 16 vCPUs (AMD EPYC, Intel Xeon).", "r²SCAN+rVV10 elastic constants in VASP, 6 runs (99 to 101 atoms): 633 to 1,737 s each on 16 vCPUs (AMD EPYC, Intel Xeon).", "HSE06 levels in VASP, 4 runs (99 to 101 atoms): 155 to 242 s each on 16 vCPUs (AMD EPYC, Intel Xeon).", "r²SCAN optical spectrum in VASP, 4 runs (99 to 101 atoms): 460 to 571 s each on 16 vCPUs (AMD EPYC, Intel Xeon)."]}